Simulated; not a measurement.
{"material": "P3₁21 GeO₂(10-10) on P6₃mc MoN(11-20)", "what": "A dielectric film's permittivity, and the inverse capacitance of its ideal interface, calculated in r²SCAN+rVV10", "check_against_measurements": "The interface capacitance from this method failed its check against measurements, so it is only an ideal, abrupt interface's and shouldn't be taken for a real device's. On six measured capacitors it did worse than guessing, being about 60 m²/F too low for two of amorphous Al₂O₃, for which sapphire stood in, and from 7 too low to 9 too high for the others. The permittivities were far better than guessing, but also missed the bars that were set beforehand: the static one through a few crystals with soft modes, and the electronic one narrowly.", "cell": {"method": "Both lattices are from r²SCAN+rVV10 in VASP, and the electrode is strained to fit the film. This is the pair's smallest fit, whose faces needn't be those that would grow. The learned potential PET-MAD, with D3's dispersion, relaxed 120 placings and chose the endings and how the two lie. r²SCAN+rVV10 in our DFT code then relaxed the stack to 0.01 eV/Å, within any symmetry that it nearly had, and with the electrode's last 3 Å held where that potential left it. The DFT runs have no spin. It wasn't searched for unstable modes, and nothing tests whether the two would react.", "film": {"bulk_lattice_lengths_A": [4.927, 4.927, 5.651], "atoms": 90, "thickness_between_outer_atoms_A": 19.8, "plane_at_the_interface_before_relaxing": "4 O"}, "electrode": {"bulk_lattice_lengths_A": [5.733, 5.733, 5.637], "atoms": 64, "thickness_between_outer_atoms_A": 10.3, "plane_at_the_interface_before_relaxing": "4 Mo and 4 N", "strain_in_the_plane": "+0.2% and −0.8%"}, "shortest_distance_across": "1.84 Å, from the electrode's N to the film's Ge"}, "with_frozen_ions": {"method": "r²SCAN+rVV10, with electrons and then holes drawn in by a charged sheet over the film. The ions are frozen.", "program": "our DFT code", "no_value": "The gate changed the filling of the film's own levels by more than our limit, which is 2% of the added carriers, with both electrons and holes. That says nothing of a real stack's leakage, since this functional's gaps are too narrow and the levels may belong to the film's cut faces."}, "bulk_crystal": {"method": "The dielectric response of the film's bulk crystal in r²SCAN+rVV10, along the film's normal, at 0 K and in a fixed cell", "program": "our DFT code", "known_error": "Against measurements, the electronic value was 5% too high on average (41 crystals). The static one was a median of 5% off (43), but up to 60% too high where a mode is soft, and over three times too high in rutile.", "pressure_at_this_lattice_GPa": -0.1, "static_permittivity": 6.02, "electronic_permittivity": 2.99}, "structure": {"about": "As relaxed above. The first 90 atoms are the film's.", "cell_in_the_plane_A": [[0.0, 5.651], [-9.855, 0.0]], "symbols": "O Ge O O O Ge Ge O O O Ge O O O Ge Ge O O O Ge O O O Ge Ge O O O Ge O O O Ge Ge O O O Ge O O O Ge Ge O O O Ge O O O Ge Ge O O O Ge O O O Ge Ge O O O Ge O O O Ge Ge O O O Ge O O O Ge Ge O O O Ge O O O Ge Ge O O Mo Mo N N N N Mo Mo Mo Mo Mo Mo N N N N Mo Mo N N N N Mo Mo Mo Mo Mo Mo N N N N Mo Mo N N N N Mo Mo Mo Mo Mo Mo N N N N Mo Mo N N N N Mo Mo Mo Mo Mo Mo N N N N", "positions_A": "-1.59 0.44 37.06; -5.83 1.79 36.18; -1.07 3.27 37.08; -4.18 1.35 35.81; -3.33 4.31 35.68; -1.69 4.60 36.14; -4.14 5.56 34.77; -0.84 4.96 34.62; -1.60 2.19 34.63; -3.47 0.42 33.26; -2.40 1.82 33.14; -3.29 3.28 32.78; -1.27 1.38 31.88; -0.60 4.27 31.45; -3.87 3.78 31.22; -1.42 0.02 30.79; -3.05 5.14 30.50; -3.69 2.37 30.20; -0.80 0.53 29.24; -4.71 1.90 28.87; -0.76 3.30 28.50; -3.68 1.41 27.56; -3.06 4.27 27.20; -1.40 3.79 26.96; -3.86 0.01 26.52; -0.59 5.19 26.28; -1.22 2.41 25.90; -3.22 0.49 24.97; -2.26 1.90 24.60; -3.30 3.25 24.23; -1.24 1.44 23.26; -0.63 4.28 22.96; -3.91 3.79 22.70; -1.44 5.67 22.26; -3.11 5.21 22.08; -3.77 2.46 21.56; -0.82 0.49 20.70; -4.90 1.99 20.32; -1.13 3.30 20.16; -4.14 1.79 18.77; -3.20 4.88 19.12; -1.75 4.00 18.71; -3.93 0.27 17.89; -0.72 5.22 17.79; -2.17 3.03 17.33; -6.51 0.44 37.06; -0.90 1.79 36.18; -5.99 3.27 37.08; -9.10 1.35 35.81; -8.26 4.31 35.68; -6.61 4.60 36.14; -9.07 5.56 34.77; -5.77 4.96 34.62; -6.53 2.19 34.63; -8.40 0.42 33.26; -7.33 1.82 33.14; -8.21 3.28 32.78; -6.20 1.38 31.88; -5.53 4.27 31.45; -8.80 3.78 31.22; -6.34 0.02 30.79; -7.98 5.14 30.50; -8.62 2.37 30.20; -5.73 0.53 29.24; -9.64 1.90 28.87; -5.69 3.30 28.50; -8.60 1.41 27.56; -7.99 4.26 27.19; -6.33 3.79 26.96; -8.79 0.01 26.52; -5.52 5.19 26.28; -6.14 2.41 25.90; -8.15 0.49 24.97; -7.18 1.90 24.60; -8.23 3.25 24.22; -6.17 1.44 23.26; -5.56 4.29 22.96; -8.84 3.78 22.68; -6.37 5.67 22.26; -8.03 5.21 22.09; -8.69 2.46 21.54; -5.76 0.51 20.69; -9.83 1.98 20.31; -6.02 3.34 20.14; -9.12 1.76 18.74; -8.10 4.89 19.15; -6.65 4.05 18.70; -8.89 0.22 17.90; -5.64 5.29 17.76; -7.12 3.08 17.33; -8.80 1.66 6.19; -3.89 4.49 6.20; -2.35 3.05 6.00; -0.45 0.27 6.01; -7.28 3.08 6.00; -5.37 0.21 6.01; -3.82 1.66 6.23; -8.76 4.49 6.23; -6.33 1.65 7.12; -6.35 4.48 7.47; -1.40 4.48 7.12; -1.42 1.66 7.46; -3.02 0.19 7.44; -9.64 3.07 7.42; -7.95 0.29 7.44; -4.72 3.06 7.42; -3.80 1.67 8.83; -8.73 4.47 8.83; -7.13 2.99 8.82; -5.53 0.34 8.84; -2.20 3.14 8.82; -0.61 0.15 8.83; -8.83 1.64 8.94; -3.90 4.49 8.94; -1.36 1.67 10.15; -1.53 4.49 10.33; -6.31 4.48 10.15; -6.43 1.64 10.33; -8.01 0.17 10.33; -4.68 3.01 10.31; -3.08 0.32 10.34; -9.61 3.15 10.31; -8.79 1.66 11.73; -3.80 4.47 11.74; -2.23 2.97 11.69; -0.62 0.28 11.69; -7.16 3.13 11.68; -5.53 0.17 11.70; -3.93 1.65 11.89; -8.83 4.48 11.89; -6.30 1.64 13.08; -6.47 4.48 13.17; -1.42 4.50 13.06; -1.47 1.66 13.19; -3.08 0.20 13.22; -9.65 3.04 13.20; -8.00 0.30 13.21; -4.73 3.14 13.19; -3.98 1.67 14.59; -8.83 4.47 14.62; -7.23 3.02 14.53; -5.57 0.24 14.57; -2.32 3.08 14.52; -0.63 0.22 14.57; -8.88 1.66 14.69; -3.92 4.46 14.72; -1.44 1.71 15.81; -1.55 4.45 15.85; -6.41 4.44 15.82; -6.45 1.69 15.85; -8.07 0.24 16.25; -4.87 3.04 15.92; -3.14 0.29 16.23; -9.79 3.08 15.89"}, "run_times": ["structure search with the learned potential PET-MAD and D3 (154 atoms): 1,072 s on 16 vCPUs (AMD EPYC).", "r²SCAN+rVV10 relaxation of the stack in our DFT code (154 atoms): 458 s on 32 vCPUs (AMD EPYC).", "r²SCAN+rVV10 gating of the stack with frozen ions in our DFT code, 2 runs (154 atoms): 459 to 519 s each on 32 vCPUs (AMD EPYC).", "r²SCAN+rVV10 dielectric response of the bulk crystal in our DFT code (9 atoms): 50 s on 16 vCPUs (AMD EPYC)."]}